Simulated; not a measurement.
{"formula": "CaCrP4O12", "space_group": "C2/c", "property": "relaxed structure and formation energy", "method": {"name": "r²SCAN+U (U = 1 eV on Cr)", "program": "dft", "known_error": "On oxides and halides with a U in our tests, it missed measured formation enthalpies by 0.03 eV per atom and volumes by 1% on average. Its competing phases and elements may have used one too. Put on one zero, their energies agreed within 0.13 meV per atom in nine of ten, but about one magnetic run in fifty ended in another state."}, "notes": ["DFT took every step of the relaxation. No distortion of lower symmetry was looked for, except any that an order of spins or orbitals brings, so the crystal may be unstable against one.", "The hull is built from a list of measured and predicted phases of these elements, in the same method. Most of those were relaxed by a learned potential and then loosely by DFT, which in a few left the potential's cell as it was.", "The energies of the metals with a U, and of O₂, F₂ and Cl₂, each have a shift that is fitted to measured formation enthalpies.", "A label such as P1 counts that element's sites, in the structure's order.", "The formation energy is relative to fcc Ca, Cr's fitted energy, black P (measured enthalpies usually start from red P or else from white P, which lies higher) and O₂'s fitted energy.", "Our list of phases has no other structure of this formula, so none was compared.", "The relaxed crystal is itself among the listed phases, one from the Materials Project.", "In our tests on oxides, the gap in r²SCAN with a U missed measured ones by 0.5 eV on average, and was about as often too wide as too narrow.", "r²SCAN+U can choose the wrong magnetic order, or give one to a crystal that really has none."], "caution": "Some of these results are doubtful; see the notes after them.", "structure": {"cell": {"a": 12.284, "b": 8.785, "c": 10.228, "beta": 120.21}, "sites": [["Ca", "4e", 0, 0.5432, 0.25], ["Cr", "4c", 0.25, 0.25, 0], ["P", "8f", 0.0037, 0.2233, 0.4735], ["P", "8f", 0.1897, 0.0074, 0.7057], ["O", "8f", 0.0391, 0.3594, 0.4198], ["O", "8f", 0.0592, 0.2462, 0.9333], ["O", "8f", 0.082, 0.116, 0.1684], ["O", "8f", 0.1266, 0.1218, 0.5654], ["O", "8f", 0.2053, 0.4315, 0.8027], ["O", "8f", 0.2171, 0.0849, 0.8473]], "relaxed_in": "r²SCAN+U (U = 1 eV on Cr)", "before_relaxation": {"source": "a calculated one from the Materials Project", "space_group": "C2/c", "cell": {"a": 12.273, "b": 8.844, "c": 10.582, "beta": 118.32}, "sites": [["Ca", "4e", 0, 0.5396, 0.25], ["Cr", "4c", 0.25, 0.25, 0], ["P", "8f", 0.0049, 0.2256, 0.4768], ["P", "8f", 0.1889, 0.0088, 0.6922], ["O", "8f", 0.0317, 0.3615, 0.414], ["O", "8f", 0.0592, 0.2497, 0.9315], ["O", "8f", 0.0734, 0.1051, 0.1497], ["O", "8f", 0.1331, 0.1386, 0.5688], ["O", "8f", 0.2139, 0.4271, 0.8316], ["O", "8f", 0.225, 0.0731, 0.8352]]}}, "values": {"formation_energy_eV_per_atom": -2.574, "energy_above_hull_meV_per_atom": 35, "band_gap_eV": 2.07, "gap_is_direct": false, "least_direct_gap_eV": 2.08, "density_g_per_cm3": 2.84, "volume_Å3_per_atom": 13.25, "magnetic_order": "ferromagnetic", "kind_of_order_is_decided_in_this_method": false, "net_moment_μB_per_formula_unit": 4.0, "dimensions_of_bonding": 3, "is_polar": false, "nearest_neighbours_Å": {"P–O": 1.47, "Cr–O": 2.02, "Ca–O": 2.24}, "neighbours": {"Ca": "6 O (2 at 2.24, 2 at 2.31 and 2 at 2.47 Å) [CaO₆ octahedron, uneven bonds, angles 83 to 96°]", "Cr": "6 O (2 at 2.02, 2 at 2.09 and 2 at 2.41 Å) [CrO₆ octahedron, uneven bonds]", "P1 and P2": "4 O at 1.47 to 1.60 Å", "O1": "1 P at 1.47 Å and 1 Ca at 2.24 Å", "O2": "1 P at 1.51 Å, 1 Cr at 2.09 Å (P–O–Cr 130°) and 1 Ca at 2.47 Å", "O3 and O4": "2 P at 1.59 to 1.60 Å (135 to 140° apart)", "O5": "1 P at 1.49 Å, 1 Ca at 2.31 Å and 1 Cr at 2.41 Å", "O6": "1 P at 1.48 Å and 1 Cr at 2.02 Å (P–O–Cr 161°)"}, "shortest_distances_of_other_pairs_Å": {"Ca–Cr": 3.37}, "lowest_mixture_of_other_formulas": [{"formula": "CrP3O9", "space_group": "P2_1/c", "share_of_atoms": 0.578, "formation_energy_eV_per_atom": -2.431, "structure_is_from": "the Materials Project"}, {"formula": "Ca2P2O7", "space_group": "P4_1", "share_of_atoms": 0.306, "formation_energy_eV_per_atom": -3.098}, {"formula": "Cr2P4O13", "space_group": "P2_1/c", "share_of_atoms": 0.106, "formation_energy_eV_per_atom": -2.445, "structure_is_from": "the Materials Project"}, {"formula": "P", "share_of_atoms": 0.011}], "energy_above_that_mixture_meV_per_atom": 35}, "notes_on_the_results": {"notes": ["The lowest orders that were compared lie within 1 meV per magnetic atom of each other, so in this method the crystal would order only below about 10 K, if at all, unless other pairs of spins couple more strongly.", "Through its 6 O, Ca shares edges with 2 Cr, and corners with 6 P. Through its 6 O, Cr shares edges with 2 Ca, and corners with 6 P. Through its 4 O, P1 shares corners with 2 Ca, 1 Cr and 2 P (P–O–P 135 to 140°). Through its 4 O, P2 shares corners with 1 Ca, 2 Cr and 2 P (P–O–P 135 to 140°).", "Started from a learned potential's guess instead, DFT ends with 16 of the 36 atoms over 0.15 Å from the places that are given, by up to 0.26 Å for O, in a cell that is strained by up to 4%. That is 73 meV higher for all 36 atoms together.", "The magnetic order is undecided, since the lowest states are too close to rank with confidence.", "Occupations of the d shells' natural orbitals, out of 1 for each spin, with U = 1 eV on Cr: Cr, majority 0.99 × 2, 0.98, 0.96, 0.19 and minority 0.14, 0.08, 0.05, 0.04, 0.03.", "The electrons with a U may settle in several states, and this is the lowest that a search found in this cell.", "The band gap is indirect, from Γ to a point near k = (0.61, 0, −0.11). Both edges of the gap belong to the majority spin. The least direct gap within one spin lies at a point near k = (0.47, 0, −0.03). Here k is in the reciprocal axes of the conventional cell."]}, "run_times": {"relaxation_and_ground_state": ["The learned potential PET-OMat, first guess at the structure, which DFT may not use (36 atoms): 8 s on 4 vCPUs (Intel Xeon).", "r²SCAN+U single point, 36 runs (spin-polarised): from 10 s (36 atoms, 16 k-points, light settings) to 92 s (72 atoms, 48 k-points) on 16 vCPUs (AMD EPYC), summing to 18 min.", "r²SCAN+U search for the lowest filling of the orbitals, 4 runs (36 atoms, 9 k-points, spin-polarised, light settings): 27 to 35 s each on 4 vCPUs (AMD EPYC), summing to 2.0 min.", "r²SCAN+U relaxation, 4 runs (36 atoms, spin-polarised): from 17 s (24 k-points, 2 steps) to 40 s (18 k-points, 15 steps) on 16 vCPUs (AMD EPYC), summing to 1.9 min.", "r²SCAN+U single point with band energies, 2 runs (36 atoms, 96 k-points, spin-polarised): 51 s (bands at 24 k-points) and 74 s (bands at 66 k-points) on 16 vCPUs (AMD EPYC).", "Together these used 5.9 vCPU-hours."]}}